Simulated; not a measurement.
{"film": "amorphous In–Y oxide (In:Y = 5:1)", "defect": "an oxygen vacancy", "series": "Oxygen vacancies in amorphous In–Y oxide (In:Y = 5:1), from site to site", "method": "Plane-wave PAW DFT in our DFT code, at the one k-point (¼, ¼, ¼) and at the film's own fixed lattice. r²SCAN found the structures, with the middle of a smooth cutoff at 330 eV in the searches and then at 540 eV. HSE06, DD-PBE0 and HISS are single points at those structures, at 510 eV. DD-PBE0 has 1/ε∞ = 0.248 of exact exchange, by the film's calculated ε∞, and HISS is a double range-separated hybrid. An even number of electrons was relaxed without spin, and then tested for a lower magnetic state in r²SCAN, but in the hybrids only at saddles with a narrow gap. \"HSE06, relaxed\" is no single point, but has each structure converged again in HSE06. At each charge DFT relaxed starting structures about the site, and for a full shell that stayed there a learned potential proposed more. The lowest form at the site was taken, which needn't be the lowest in the cell. Where hops were searched, it then settled, step by step, into any lower minimum that it reaches with its electrons kept, either over less than 0.2 eV or, if that minimum is no hop away, by a way no higher than its lowest hop. Values are for the settled form unless they say otherwise. A vacancy lies at that O site of the perfect film which is left over when all O are matched to those by the least movement, so it can move while trapped electrons stay on some of the same metals. An ionised one often settles at another site, and its main level then includes that move. Annealing, which wasn't done, would let an ionised one find lower sites and the glass close up further about it, and so raise its levels. Where no other start held two electrons, some moved metals or an O by 1 to 3 Å to make room for them, and how fast such a form arises is unknown. A formation energy has the Fermi level at the conduction edge, counts O from ½O₂ and H from ½H₂ at rest, and has Kumagai and Oba's correction for a charge's images. A level (q/q′) is the Fermi level at which those charges tie. Levels are counted from the same method's conduction edge in the perfect cell, with its atoms at rest, so a negative one is in the gap and a positive one in the band. That edge is at Γ, from a 2×2×2 mesh. Electrons that spread over more than a quarter of the atoms are the band's, and give no value. Atoms' shares and charges, lengths and harmonic wavenumbers are r²SCAN's. A free energy adds the ideal gas and three modes for each atom that comes or goes, and no other change in the film's vibrations or edges. To see whether the glass itself had relaxed, each full shell's form was undone, with any missing O put back in the best of up to 25 holes. A form one hop away wasn't, and may include such a gain. It's the end of one of the lowest few hops, and others may end lower. A metal counts as bonded to O and to H within 2.65 and 2.45 Å for In and 2.95 and 2.7 Å for Y. A bond to O is broken or made if it passes that by 0.15 Å on both sides. Coordinates are in Å from the O, the vacant site, the H or the middle of two H.", "film's_making": "The film is modelled by 6 cubic and periodic cells of 150 atoms, with no surface and no hydrogen of their own. They're fully oxidised (In at +3, Y at +3), so no cation dopes them, and they have no carriers. A learned potential cooled each from a melt, at 30 K/ps from 1,900 to 700 K, at no pressure. Its cations began mixed at random, and cells so small can't show whether they would separate. 2 more of this film's cells were dropped for beginning to crystallise. r²SCAN relaxed the cells to zero pressure, though a cube keeps a shear stress, mostly of 1 to 2 GPa, and aged them: it put a vacancy (neutral, and +2) or a proton at each O, or a hydride beside each metal atom, relaxed, undid that and relaxed again, and kept forms that were over 0.04 eV lower with no O–O or metal–metal bond. A wider search can still find lower ones. A sputtered or ALD film isn't made so, and its structure may differ.", "known_errors": "A random sample of defects was repeated, across some tens of amorphous oxides of In or Sn with various other cations. At the same structures, 34 r²SCAN levels differed in VASP by 0.03 eV, and 70 formation energies by 0.05 (root mean squares; 2 and 4% of the gap). From each method's conduction edge, 136 levels lay on average 0.53 eV higher in r²SCAN than in the RPA with G₀W₀'s edge, and 0.38 higher in HSE06 (20 and 14% of G₀W₀'s gap). DD-PBE0's and HISS's differed from the RPA's by 2 and 4% of it (root mean squares), though their gaps are 19 and 23% wider. None of those was a one-electron level, or that of a hydroxyl's own search. The following tests are of the same methods in amorphous In–Ga–Zn oxides, and not in this film. At 34 sites r²SCAN's search was repeated with twice the effort and another seed. Of their 60 forms, 49 kept their energy within 0.05 eV. Seven came out lower, by up to 0.4 eV (about 30% of r²SCAN's gap), and four higher, by up to 0.75. Forms in five compositions were relaxed again in cells eight times as large, in r²SCAN at the lower cutoff and with no new search. Some bare vacancies then gave their electrons to the band, and fell by 0.4 to 1.5 eV (30% of r²SCAN's gap or more), so the small cell can hold forms that a film wouldn't. They were all three neutral ones whose filled level lay within 0.3 eV of the conduction edge, three of 13 from there to 0.7, and seven of nine at +1 within 0.6, but none of 13 deeper forms. With electrons kept at the defect, 39 levels moved by 0.05 eV (root mean square; 4% of that gap), and 81 formation energies by 0.06, but 20 others, in which more than five atoms move over 0.5 Å, by 0.18 (15%). Where the ionised vacancy barely stays at its site, how far it settles depends on the search. ", "lab_check": "Nothing that this method gives for defects in this film has been checked against measurements. Against six measured amorphous oxides with Sn or Mg, HSE06's gaps were on average 31% too narrow, and HISS's and DD-PBE0's 12 and 15% off (root mean squares). What follows is of the same method in oxides of In, Ga and Zn alone. We found no measured thermodynamic level or formation energy of this defect in an amorphous film, so those and their trends with composition are unchecked. In crystalline ZnO, each method makes the vacancy deep, with no stable +1 charge, as is observed. Its filled level's depth there was 32% (1.0 eV) less than its absorption peak's energy in HSE06, which misses our bar of 0.8 eV, and 9 to 11% less in DD-PBE0 and HISS. With no bar set, 53 neutral vacancies' filled levels in amorphous InGaZnO₄ were compared with the mean optical depths of states in two sorts of transistor, which were put down to vacancies only by comparison with DFT. On average HSE06's were 17 and 31% too shallow, DD-PBE0's 36 and 13% too deep, and HISS's within 15%. HSE06's gap of amorphous InGaZnO₄ is 21% under measured ones, and DD-PBE0's and HISS's are 8 to 9% over.", "cell": {"atoms": "In50 Y10 O90", "side_Å": 12.63, "film's_density_g/cm³": 6.63}, "site": "cell 1, site 65 (In4), an O that was chosen at random, apart from its cell's others", "that_O_in_the_perfect_film": {"its_metals_(and_how_many_O_each_has)": "In at 2.02 Å (5 O), In at 2.06 Å (5 O), In at 2.08 Å (5 O), In at 2.53 Å (6 O)", "Bader_charge_e": -1.28, "electron's_potential_energy_over_the_mean_at_O_eV": -0.03, "atoms_within_3.5_Å_xyz": "O 0.00 0.00 0.00; In 1.72 -0.81 -0.68; In -0.27 0.38 2.01; In -1.66 -1.06 -0.68; In -0.79 2.17 -1.04; O -0.01 2.41 0.89; O -1.63 0.49 -2.10; O -1.30 -1.52 2.01; O -0.26 -2.51 -1.44; O 2.96 0.59 0.21; O -3.00 0.04 0.56; O 1.01 -0.34 -2.90; O 1.76 -2.44 0.84; O 1.11 2.37 -1.91; O 1.22 -0.61 3.10"}, "cell's_gap_eV": {"r²SCAN": 1.58, "HSE06": 2.46, "DD-PBE0": 3.14, "HISS": 3.31, "HSE06, relaxed": 2.53}, "calculated_static_permittivity_in_the_correction": 16.1, "charges": [{"charge": "+2", "starting_structures": "28", "film's_change": {"furthest_move": "O by 1.21 Å", "move_over_0.5_Å": "2 O", "bonds_broken": "1 Y–O", "bonds_made": "1 In–O"}, "atoms_within_3.5_Å_xyz": "In 1.60 -0.92 -0.73; O 1.82 0.58 0.62; In -0.05 0.50 1.98; In -1.75 -1.06 -0.67; O -1.15 -1.29 1.52; O -0.30 2.21 0.73; O -1.48 0.52 -1.98; O -0.08 -2.22 -1.26; In -0.91 2.40 -1.23; O 1.04 -0.31 -2.86; O 1.79 -2.46 0.85; O -3.21 0.01 0.37; O 1.05 2.53 -1.94; O 1.16 -0.72 3.19", "formation_energy_eV": {"r²SCAN": 2.68, "HSE06": 2.78, "DD-PBE0": 3.41, "HISS": 3.81, "HSE06, relaxed": 2.87}, "of_which_the_images'_correction_in_r²SCAN_eV": 0.31}, {"charge": "+1", "starting_structures": "3, of which 1 gave electrons to the conduction band", "trapped_electrons": {"of_the_highest_filled_level": "In with 5 O has 15% (and gains 0.27 e), In with 4 O has 9% (and gains 0.19 e)", "closest_of_those_metals": "In–In at 3.48 Å, against 3.56 in the perfect film"}, "film's_change": {"furthest_move": "O by 0.37 Å"}, "trapped_electrons'_Kohn–Sham_level_eV": {"r²SCAN": -0.2, "HSE06": -0.52, "DD-PBE0": -1.14, "HISS": -0.88, "HSE06, relaxed": -0.67}, "formation_energy_eV": {"r²SCAN": 3.05, "HSE06": 3.05, "DD-PBE0": 3.37, "HISS": 3.91, "HSE06, relaxed": 3.1}, "of_which_the_images'_correction_in_r²SCAN_eV": 0.1}, {"charge": "0", "starting_structures": "35, of which 7 gave electrons to the conduction band", "trapped_electrons": {"of_the_highest_filled_level": "In with 4 O has 19% (and gains 0.61 e), In with 4 O has 9% (and gains 0.28 e), In with 5 O has 8% (and gains 0.24 e)", "closest_of_those_metals": "In–In at 3.05 Å, against 3.39 in the perfect film"}, "film's_change": {"furthest_move": "In by 0.27 Å"}, "atoms_within_3.5_Å_xyz": "In 1.52 -0.74 -0.51; In -1.51 -1.03 -0.54; In -0.22 0.32 1.91; O -0.08 2.19 0.76; O -1.56 0.49 -2.01; O -1.27 -1.57 1.84; In -0.84 2.32 -1.17; O -0.27 -2.53 -1.43; O -2.94 0.08 0.60; O 2.95 0.61 0.23; O 0.98 -0.32 -2.90; O 1.75 -2.50 0.91; O 1.10 2.42 -1.94; O 1.23 -0.61 3.11", "trapped_electrons'_Kohn–Sham_level_eV": {"r²SCAN": -0.41, "HSE06": -0.85, "DD-PBE0": -1.48, "HISS": -1.25}, "formation_energy_eV": {"r²SCAN": 3.01, "HSE06": 2.79, "DD-PBE0": 2.81, "HISS": 3.32}}], "level_(+2/0)_from_the_conduction_edge_eV": {"r²SCAN": 0.16, "HSE06": 0.0, "DD-PBE0": -0.3, "HISS": -0.24}, "stable_charge_at_the_conduction_edge,_before_any_hop": {"r²SCAN": "+2", "HSE06": "+2", "DD-PBE0": "0", "HISS": "0"}, "those_methods_agree_on_it": false, "levels_with_every_charge_at_the_chosen_site_eV": {"(+2/+1)": {"r²SCAN": 0.36, "HSE06": 0.26, "DD-PBE0": -0.03, "HISS": 0.1, "HSE06, relaxed": 0.22}, "(+1/0)": {"r²SCAN": -0.04, "HSE06": -0.26, "DD-PBE0": -0.57, "HISS": -0.58}}, "correlation_energy_U_there,_the_second_electron's_level_less_the_first's_eV": {"r²SCAN": -0.4, "HSE06": -0.52, "DD-PBE0": -0.53, "HISS": -0.68}, "notes": ["At charge +1, in r²SCAN and HSE06, the highest filled level lies over the conduction edge or within 0.6 eV of it, so in a larger cell the band may take its electrons.", "At charge 0, relaxing in HSE06 led to another structure, with a move of 1.0 Å, so that has no value."], "note_on_the_runs": "A run of rough relaxations has up to four, with the time of all and the steps of the longest.", "run_times": ["rough r²SCAN relaxations of a search, in our DFT code, 22 runs (149 to 150 atoms): 58 to 1,080 s each on 4 vCPUs (AMD EPYC, AMD EPYC 9755, Intel Xeon).", "relaxations with a learned potential, and not DFT, 2 runs (149 atoms): 7 to 8 s each on one shared H100.", "r²SCAN relaxation and single point, in our DFT code, 4 runs (149 to 150 atoms): 210 to 335 s each on 8 vCPUs (AMD EPYC, AMD EPYC 9755).", "single points in HSE06, DD-PBE0, HISS, with the search for lower states, in our DFT code, 4 runs (149 to 150 atoms): 44 to 105 s each on one H100.", "HSE06 relaxation and single point, in our DFT code, 4 runs (149 to 150 atoms): 22 to 43 s each on one H100.", "the molecule O₂ in each method, in our DFT code (2 atoms): 44 s on one H200.", "r²SCAN force constants by finite differences, in our DFT code (150 atoms): 218 s on 8 vCPUs (AMD EPYC 9755).", "single points in r²SCAN, HSE06, DD-PBE0, HISS, with the search for lower states, in our DFT code (150 atoms): 115 s on one H100.", "single points in HSE06, with the search for lower states, in our DFT code (150 atoms): 36 s on one H100."]}